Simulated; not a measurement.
{"formula": "LaGa", "space_group": "Pm-3m", "property": "optical response and colour of a metal", "method": {"name": "r²SCAN", "program": "dft", "known_error": "In our tests on 21 metals, its reflectance near 633 nm missed the measured one by 4 percentage points in the median, but by 19 to 28 in copper, TiN and AuAl₂, and in an earlier test by 38 in VN."}, "notes": ["The spectrum is that of independent particles, without local fields or spin–orbit coupling. The free electrons' damping isn't calculated, but taken as 0.1 eV. The transitions between bands are smeared by 0.1 eV, and their lifetimes, which would smooth peaks and dips, are left out.", "A reflectance is a flat surface's at normal incidence, and the colour is that of its mirror reflection in daylight. They and ε are means over polarisations. The film is free-standing and has that mean ε, and the sunlight is AM1.5G. The sphere is far smaller than the wavelength, and a value for a range is a mean over photon energy. The dip is the lowest clear local minimum from 390 to 750 nm, and its place is only rough.", "r²SCAN misplaces the f levels of La, so the transitions from or to them are unreliable.", "The lowest plasmon is taken as the first energy at which ε₁ rises through zero with an ε₂ under 2, or under 5 if that zero is sharp. The strongest peak of energy loss can lie far higher. Over 8 eV ε₁ often grazes zero, so the plasmon can be many eV wide, and another zero could have counted. Its energy hasn't been tested against measurement."], "structure": {"cell": {"a": 3.773}, "sites": [["La", "1a", 0, 0, 0], ["Ga", "1b", 0.5, 0.5, 0.5]], "relaxed_in": "r²SCAN", "starting_structure": "a calculated one from the Alexandria database"}, "values": {"unscreened_plasma_energy_of_free_electrons_eV": 3.72, "lowest_plasmon_eV": 12.52, "interband_onset_eV": 0.43, "reflectance_percent": {"450 nm": 62, "550 nm": 65, "633 nm": 58, "650 nm": 59}, "permittivity_at_633_nm": {"ε1": -2.2, "ε2": 23}, "dip_in_reflectance": {"wavelength_nm": 630, "reflectance_percent": 58}, "interband_ε2": {"0.5 eV": 3.4, "0.75 eV": 25, "1 eV": 46, "1.25 eV": 52, "1.5 eV": 45, "2 eV": 24, "3 eV": 11, "5 eV": 6.5}, "plasmonic_quality_−ε1/ε2_at_633_nm": 0.09, "colour_CIELAB": {"L*": 84, "a*": -5, "b*": 1, "C*": 5}, "sunlight_absorbed_by_an_opaque_piece_percent": 37, "daylight_through_a_10_nm_film_percent": 17, "absorption_of_a_small_sphere_in_water_um2_per_um3": {"400 to 700 nm": 16, "700 to 1350 nm": 3.2}, "mean_interband_ε2_from_800_to_2500_nm": 38}, "ground_state": {"method": "r²SCAN", "program": "dft", "energy_above_hull_meV_per_atom": 67, "magnetic_order": "none"}, "notes_on_the_results": {"notes": ["The mean ε₁ first rises through zero at 0.51 eV, but with an ε₂ of 14 that is too damped to count as a plasmon. The lowest zero that is sharp, or has little loss, is the plasmon at 12.52 eV.", "Up to 8 eV, the mean ε₂ of the transitions between bands has local peaks of 57 at 1.2 eV, 11 at 3.8 eV and 7.1 at 5.1 eV. It first reaches 1 at 0.43 eV. A clear window, in which it stays under 1 just above the plasmon, is looked for only where the plasmon lies under 5 eV.", "Between 0.5 and 5 eV, a small sphere of it in water absorbs with its most prominent peak at 4.39 eV, where its cross-section for each volume is 101 μm² per μm³ and ε is −2.9 + 4.6i. The sphere's plasmon needs ε₁ near −3.5 and a small ε₂.", "The remaining notes are on the crystal's structure and ground state.", "The crystal lies 67 meV per atom above another structure of this formula, one from the Materials Project in space group Cmcm."]}, "run_times": {"this_property": ["r²SCAN single point with independent-particle optics (2 atoms, 1,024 k-points, 41 bands, k·p interpolation between the k-points): 16 s on 4 vCPUs (AMD EPYC)."]}}